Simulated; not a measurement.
{"fragment": "Mo(CO)6", "formula": "MoC6O6", "covered_by": "CO*, 11 in the cell, or 6.6 a nm²", "face": "Mo(321)", "about": "Part of a network of reactions for the thermal atomic layer deposition of Mo on itself. The slab was cut from the crystal at rev-vdW-DF2's lattice (a = 3.149 Å), and is 8.2 Å thick, with its lowest 45% of atoms held. It has narrow (110) terraces, between close-packed steps. In rev-vdW-DF2's tests of this slab with Cl, CO and an adatom, a finer k-mesh than the energies' moved an energy of adsorption by up to 0.02 eV (0.9%), a wider cell (where the site was the same) by 0.010 eV (0.5%), and more held layers by 0.007 eV (0.4%), where the percentages are of those energies' mean size.", "method": "Plane-wave PAW DFT in our DFT code. rev-vdW-DF2 made the structures and vibrations, from starts that learned potentials proposed, and r²SCAN+rVV10, optB88-vdW and RPBE are single points on those structures. optB88-vdW is close kin to rev-vdW-DF2, so their agreement shows little. RPBE has no dispersion, so it binds large fragments too weakly, to the slab and to each other. A star marks what is adsorbed. Energies are electronic, with no zero-point energy unless they say so. PET-MAD ran with D3 dispersion. The slab is Mo99, with its lowest 45 atoms held, in a cell of 1.67 nm² by 25 Å, with a dipole correction. Its k-mesh is 2×2 shifted for structures and 2×2 shifted for energies, which are extrapolated from a Gaussian smearing of 0.2 eV. Each energy had a search for lower electronic states. rev-vdW-DF2's also tested for a magnet, and the other methods have spin only where it found one. In a bond or a structure the slab's atoms are marked (s) and the layer's (l), and z is from the slab's highest atom under the layer alone. Atoms count as bonded within 1.22 times the sum of their covalent radii plus 0.1 Å, and hollows of different stacking aren't told apart. Wavenumbers are with the slab held still, so by the reduced mass the stretch of a bond to one of its atoms is too low, by up to about half where that atom is much the lighter. The layer is held still too, so the stretch of a heavy atom's bond to one of its light atoms can be several times too low. The layer's copies are spectators, and whatever the equation names is added to them. Every structure has that same count, which stay whole on the slab but are arranged anew, and its energy is taken against the layer alone, as its own search arranged it, which needn't be the lowest way. What is added can squeeze the spectators into the rest of a small cell, which can cost more than on a wide face at this coverage. Only a metal atom that is added, bare or in a complex, may bond to spectators, and not if one of its ligands is their like. Any other bond to one counts as another species, and so as another step. Whether such a layer would form, or last at a process's temperature, isn't tested here.", "the_layer_alone_in_rev-vdW-DF2": {"copies_by_their_bonds": {"C to 4 Mo; O to 1 Mo": 5, "C to 3 Mo; O to 2 Mo": 4, "C to 2 Mo; O to 1 Mo": 1, "C to 3 Mo; O to 1 Mo": 1}}, "known_errors": ["Against 9 binding energies of H, O and small molecules on Ru, Rh and Ir, derived from measurements, the mean absolute error was 0.33 eV (29% of the mean size) in rev-vdW-DF2, 0.49 (43%) in r²SCAN+rVV10, 0.33 (29%) in optB88-vdW and 0.29 (25%) in RPBE. In rev-vdW-DF2, all of them were too strong. RPBE's error is mostly that of NH₃ and two alkanes, which it binds too weakly or not at all. In rev-vdW-DF2, 7 differences between them of over 0.2 eV (0.61 on average) were 25% off, and 100% had the right sign. So rev-vdW-DF2 missed our pass mark (0.2 eV and 25%, with differences under 50% off and 85% right in sign). Trends between faces are barely tested. No measured case had a halogen, a precursor or a large ligand, or was on Mo or a compound.", "In all 26 whole reactions that were checked against tabulated enthalpies (of metal halides, carbonyls and RuO₄), all four methods put the way from the gaseous precursor to the film too far uphill, by a mean 1.6 to 1.9 eV a molecule (47% to 57% of the mean size). Their spread doesn't show this error, and how it's shared among the steps is unknown.", "That check is of clean faces. Among spectators only two values were checked, water's binding among O on Ru and CO's barrier to burning among O on Rh (with 0.44 of a layer, against the measured 0.5), and the mean absolute error was 0.18 eV (20% of the mean size) in rev-vdW-DF2, 0.33 (37%) in r²SCAN+rVV10, 0.18 (21%) in optB88-vdW and 0.27 (30%) in RPBE. These are too few for a pass.", "A lower arrangement may exist. A fragment that is no step's reactant has seldom had such a start.", "Of 161 random states and tops on covered faces, a search twice as long from another seed found one lower by over 0.1 eV for 29 (18%), by 1.12 eV at most, and only a higher one for 25. It found one for 1 of the 2 that had none.", "In 14 random cases with no spin in the narrower cells, VASP's r²SCAN+rVV10 gave the saddles' heights over their two ends within 0.008 eV of this program's on average (1.0% of their mean size), and 0.04 eV at worst."], "search": "The learned potential PET-MAD relaxed 56 starts, and then 32 changes to the lowest. The starts brought the free molecule down onto the layer or into a hole in it, or took its poses from the clean face, so a lower form may lie behind a barrier. Some were set aside, as it broke up (2 starts). Another learned potential relaxed the lowest again. DFT relaxed 4 of the proposed structures.", "reaction": "Mo(CO)6(g) → Mo(CO)6*", "its_energy_eV": {"covered": {"rev-vdW-DF2": -3.45, "r²SCAN+rVV10": -3.86, "optB88-vdW": -3.22, "RPBE": -0.21, "range": "3.65 eV, 136% of their mean size (0.64 eV without RPBE)", "signs": "agree"}, "clean": {"rev-vdW-DF2": -5.35, "r²SCAN+rVV10": -5.97, "optB88-vdW": -4.94, "RPBE": -2.4}}, "rise_from_the_clean_face_eV": {"rev-vdW-DF2": 1.91, "r²SCAN+rVV10": 2.1, "optB88-vdW": 1.72, "RPBE": 2.19, "range": "0.47 eV, 24% of their mean size (0.38 eV without RPBE)", "signs": "agree"}, "entrance": "PET-MAD pressed the molecule through the layer onto the slab and lifted it off in several ways, and DFT relaxed only the highest point of the lowest one or two, with the height of its centre held and springs that keep its bonds from stretching far, which can raise it. A point whose layer then moved by over 0.8 Å is passed over, so the easiest way in may be lower. It lay 4.6 Å from the slab, and at -0.20 eV against the free molecule in rev-vdW-DF2. So no clear barrier over the gas was seen, but the potential may hide one further in.", "in_rev-vdW-DF2": {"bonded": "Mo to 5 Mo; C to 3 Mo (×2); O to 2 Mo (×2); C to 4 Mo; O to 3 Mo; C to 2 Mo", "bonded_on_the_clean_face": "Mo to 5 Mo; C to 3 Mo (×2); O to 2 Mo (×3); C to 4 Mo; C to 2 Mo", "bonds_to_the_slab_Å": {"Mo1–Mo(s)": [2.87, 2.92, 3.01, 3.08, 3.16], "C2–Mo(s)": [2.12, 2.13, 2.36], "O3–Mo(s)": [2.09, 2.23], "C4–Mo(s)": [2.12, 2.25, 2.35], "O5–Mo(s)": [2.08, 2.43], "C10–Mo(s)": [2.2, 2.21, 2.21, 2.31], "O11–Mo(s)": [2.19, 2.25, 2.29], "C12–Mo(s)": [2.43, 2.58]}, "own_bonds_Å": {"Mo1–C2": 2.23, "C2–O3": 1.39, "Mo1–C4": 2.19, "C4–O5": 1.35, "Mo1–C6": 2.07, "C6–O7": 1.14, "Mo1–C8": 2.05, "C8–O9": 1.15, "Mo1–C10": 2.17, "C10–O11": 1.41, "Mo1–C12": 2.12, "C12–O13": 1.18}, "bader_charge_e": -3.63, "bader_charges_e": {"Mo1": 1.27, "C2": -0.32, "O3": -1.02, "C4": -0.23, "O5": -1.04, "C6": 0.95, "O7": -1.07, "C8": 0.93, "O9": -1.07, "C10": -0.45, "O11": -1.06, "C12": 0.54, "O13": -1.04}, "work_function_eV": {"the_layer_alone": 5.54, "with_it": 5.75}, "wavenumbers_cm-1": "46 49 58 77 98 111 130 150 164 192 232 246 270 294 313 316 339 368 374 382 384 396 405 438 444 452 460 471 492 502 528 543 581 865 911 1065 1786 2018 2041", "to_the_nearest_spectators_Å": ["O5–O(l) 2.85", "O13–O(l) 2.87", "O13–O(l) 2.95"], "structure_Å": "Mo1 0.00 0.00 1.08; C2 1.97 0.57 0.19; O3 3.07 0.36 1.01; C4 -1.19 1.79 0.70; O5 -2.06 2.56 1.39; C6 0.78 1.20 2.57; O7 1.15 1.90 3.40; C8 -1.38 -0.50 2.51; O9 -2.11 -0.79 3.35; C10 -1.32 -1.28 -0.07; O11 -1.99 -2.43 0.39; C12 1.03 -1.65 1.92; O13 1.28 -2.29 2.88; Mo(s) 0.14 -0.85 -1.81; Mo(s) -1.93 0.66 -0.94; Mo(s) 0.52 2.09 -0.89; Mo(s) 0.18 -2.89 -0.17; Mo(s) 2.44 -1.49 -0.06; Mo(s) 2.50 0.59 -1.88; Mo(s) 4.80 0.00 -0.10; Mo(s) -1.49 3.87 -0.12; Mo(s) -4.01 2.43 -0.05; Mo(s) -2.31 -2.19 -1.83; Mo(s) -2.16 -4.54 -0.17; O(l) -2.52 5.35 1.07; O(l) 3.87 -3.35 2.25; O(l) 1.09 -5.12 2.09"}, "doubts": ["Some of these results are doubtful; see the notes after them."], "notes_on_the_results": {"doubts": ["In rev-vdW-DF2 2 of 4 starts of Mo(CO)6* didn't stay as they were. The lowest of those became Mo(CO)5* + CO*, 0.65 eV below the given state, which may be short-lived.", "In rev-vdW-DF2 2 of 4 starts of Mo(CO)6* on the clean face didn't stay as they were. The lowest of those became Mo(CO)4* + 2 CO*, 1.09 eV below the given state, which may be short-lived."]}, "run_times": ["a search for a fragment's layers with the learned potential PET-MAD (161 atoms): 7,889 s on 16 vCPUs (Intel Xeon).", "anneals by molecular dynamics, and relaxations with a learned potential, and not DFT (121 atoms): 131 s on one shared H100.", "relaxations with a learned potential, and not DFT, 2 runs (121 to 134 atoms): 2 to 3 s each on one shared H100.", "rev-vdW-DF2 relaxation of a slab in our DFT code, 8 runs (121 to 134 atoms): 196 to 1,036 s each on 16 vCPUs (AMD EPYC, Intel Xeon).", "rev-vdW-DF2 single point on a slab in our DFT code, with a search for lower electronic states, 7 runs (121 to 134 atoms): 66 to 1,116 s each on 16 vCPUs (AMD EPYC, Intel Xeon).", "a search for a fragment's poses with the learned potential PET-MAD (112 atoms): 2,072 s on 16 vCPUs (Intel Xeon).", "a search for a fragment's poses among spectators with the learned potential PET-MAD (134 atoms): 1,464 s on 16 vCPUs (AMD EPYC).", "r²SCAN+rVV10 single point on a slab in our DFT code, with a search for lower electronic states, 4 runs (121 to 134 atoms): 270 to 668 s each on 16 vCPUs (AMD EPYC, Intel Xeon).", "optB88-vdW single point on a slab in our DFT code, with a search for lower electronic states, 4 runs (121 to 134 atoms): 76 to 385 s each on 16 vCPUs (AMD EPYC, Intel Xeon).", "RPBE single point on a slab in our DFT code, with a search for lower electronic states, 4 runs (121 to 134 atoms): 57 to 161 s each on 16 vCPUs (AMD EPYC, Intel Xeon).", "rev-vdW-DF2 force constants of an adsorbate by finite differences in our DFT code, 3 runs (134 atoms): 847 to 1,916 s each on 16 vCPUs (AMD EPYC, Intel Xeon).", "rev-vdW-DF2 relaxation with a molecule's height held in our DFT code, with the learned potential PET-MAD choosing the steps, 2 runs (134 atoms): 811 to 1,126 s each on 16 vCPUs (Intel Xeon)."]}